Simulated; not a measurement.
{"formula": "Ca3YbN2I2", "space_group": "P3m1", "property": "refractive index and optical absorption", "method": {"name": "r²SCAN by independent particles, moved to HSE06's gap, without excitons, local fields, phonons or spin–orbit coupling", "program": "dft", "known_error": "We have no test on compounds of ytterbium, and in our tests on 54 other crystals with direct gaps over 1.2 eV, it missed the refractive index measured below the gap by 3% on average."}, "notes": ["The onsets share the error of HSE06's gap. In our tests on two compounds of divalent ytterbium, HSE06's gap without spin–orbit coupling was 0.3 and 0.85 eV narrower than the measured one.", "HSE06 puts ytterbium's filled 4f levels too high, so a gap that starts from them is too narrow, and far too narrow with the coupling.", "The remaining notes are on the crystal's structure and ground state.", "r²SCAN binds trivalent Yb too weakly, by about 0.6 eV for each Yb atom beyond its usual error, and divalent YbCl₂ by 0.4, in our tests against measurement.", "r²SCAN puts ytterbium's filled 4f states too high, so the real gap may be much wider than r²SCAN's.", "The ground state's two gaps alone don't show whether spin–orbit coupling has inverted the bands.", "With spin–orbit coupling a gap in r²SCAN is usually too narrow, unless the bands are inverted, so it needn't be nearer the real one than the gap without."], "caution": "Some of these results are doubtful; see the notes after them.", "structure": {"cell": {"a": 3.784, "c": 14.497}, "sites": [["Ca", "1a", 0, 0, 0], ["Ca", "1a", 0, 0, 0.3367], ["Ca", "1b", "1/3", "2/3", 0.5016], ["Yb", "1b", "1/3", "2/3", 0.8349], ["N", "1c", "2/3", "1/3", 0.4183], ["N", "1c", "2/3", "1/3", 0.9136], ["I", "1a", 0, 0, 0.6704], ["I", "1b", "1/3", "2/3", 0.1668]], "relaxed_in": "r²SCAN", "starting_structure": "a calculated one from the Open Quantum Materials Database"}, "values": {"refractive_index_at_long_wavelengths": 2.39, "electronic_permittivity": 5.72, "refractive_index_at_589_nm": 2.5, "refractive_index_at_589_nm_by_polarisation": {"across c": 2.39, "along c": 2.76}, "birefringence_at_long_wavelengths": 0.013, "birefringence_at_589_nm": 0.375, "abbe_number": null, "onset_of_direct_absorption_at_1_per_μm_eV": 1.8, "onset_above_band_gap_eV": 0.04, "onset_of_direct_absorption_at_10_per_μm_eV": 1.85, "direct_absorption_at_589_nm_per_μm": 12, "efficiency_of_an_ideal_solar_cell_0.5_μm_thick_by_direct_absorption_percent": 26.3}, "ground_state": {"method": "r²SCAN", "program": "dft", "energy_above_hull_meV_per_atom": 46, "magnetic_order": "none"}, "notes_on_the_results": {"notes": ["The shift to HSE06's gap, of 1.49 eV, is probably set by d or f levels. It would then be false for the other transitions, and this spectrum far from the real one.", "Every transition is moved up by 1.49 eV, which makes the least direct gap 1.80 eV, as in HSE06. The band gap in HSE06 is 1.76 eV, and without phonons nothing is absorbed between the two.", "The transition across r²SCAN's least direct gap, at M, is weak: its Kane energy 2|p|²/m is 0.06 eV, as a mean over polarisations (0.09 across c and 0.00 along c). That is summed over the 2 transitions within about 0.03 eV of the lowest. No transition at that point up to 3.0 eV higher has a mean Kane energy of 1 eV. But absorption is strong just above that gap, so the transition across the least direct gap doesn't describe the edge.", "Some polarisation reaches 1 per μm at 1.80 eV, and at 1.92 eV all of them do, a spread of 0.12 eV. By axis, it is first reached at 1.80 eV across c and 1.92 eV along c.", "Up to 9 eV, the mean ε₂, smoothed by 0.1 eV, has peaks of 3.5 at 2.4 eV, 7.1 at 5.7 eV and 6.5 at 8.0 eV.", "Light of 589 nm lies above the direct gap, so the index there is the real part of a complex one, which we haven't tested and which can change fast with the wavelength. The mean index doesn't rise from 656 nm to 486, where it is 2.93 and 2.05, so it has no Abbe number.", "Sunlight (AM1.5G) offers 20.8 mA/cm² above the band gap of 1.76 eV, of which a film 500 nm thick on a mirror, with no reflection at its front, absorbs 19.6. With only the radiative loss of a perfect absorber with that gap, a film's efficiency would be 26.3%. That is as uncertain as the absorption near the edge.", "The shift exceeds the gap that it corrects, so the strength of the absorption near the edge is uncertain. If p, d or f levels of I form a band edge, spin–orbit coupling mixes them, which can brighten a weak or forbidden transition, though not one that parity forbids, and can shrink the spread between polarisations. r²SCAN misplaces the f levels of Yb, so the transitions from or to them are unreliable.", "Spin–orbit coupling, which is left out, narrows the least direct gap by 0.56 eV, and may move the onsets by as much. A solar cell's efficiency could be far from this one."]}, "run_times": {"this_property": ["HSE06 single point with band energies (8 atoms, 98 k-points, bands at 5 k-points): 1.9 min on 16 vCPUs (Intel Xeon).", "r²SCAN single point with independent-particle optics (8 atoms, 225 k-points, 104 bands, k·p interpolation between the k-points): 57 s on 4 vCPUs (Intel Xeon).", "r²SCAN single point with independent-particle optics (8 atoms, 225 k-points, 1 k-point for the optics, 31 empty bands): 39 s on 4 vCPUs (Intel Xeon).", "Together these used 37 vCPU-minutes."]}}